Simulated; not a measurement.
{"formula": "Li2Ga2GeS6", "space_group": "Fdd2", "property": "Raman spectrum", "method": {"name": "harmonic modes at Γ, from force constants, Born charges and Raman tensors by perturbation theory in r²SCAN, with Placzek's formula for a powder's areas at 532 nm and 300 K, off resonance", "program": "The DFT code, with our own scripts for the modes, their symmetries and their areas", "known_error": "In our tests on 40 insulators, half of 110 measured Raman lines were met within 1.4%, and nine in ten within 7%; the line of largest area was the one that is measured strongest in 8 of 10 crystals (whose spectra we took from memory), and no efficiency was set against a measured one."}, "notes": ["Strongest means of largest area. Widths aren't calculated, and a narrow line may stand taller.", "Only a few kinds of bond are examined in naming a mode's motion, so it may also stretch others.", "Stability away from Γ wasn't calculated.", "The remaining notes are on the crystal's structure and ground state.", "The gap in r²SCAN is typically 20 to 30% too narrow, by our tests."], "values": {"lines_allowed_by_symmetry": 63, "strongest_line_cm-1": 311, "strongest_line_percent_of_area": 30, "strongest_line_efficiency_1e-9_per_cm_per_sr": 720, "total_efficiency_1e-9_per_cm_per_sr": 2400, "lines": [{"frequency_cm-1": 54, "symmetry": "A1", "area_percent_of_strongest": 7, "kinetic_energy_and_motion": "Ga 52%, S 45%"}, {"frequency_cm-1": 58, "symmetry": "B1", "area_percent_of_strongest": "<1", "kinetic_energy_and_motion": "Ga 50%, S 46%"}, {"frequency_cm-1": 64, "symmetry": "A2", "area_percent_of_strongest": "<1", "kinetic_energy_and_motion": "S 57%, Ge 26%"}, {"frequency_cm-1": 68, "symmetry": "B2", "area_percent_of_strongest": "<1", "kinetic_energy_and_motion": "S 47%, Ge 31%"}, {"frequency_cm-1": 81, "symmetry": "B2", "area_percent_of_strongest": 1, "kinetic_energy_and_motion": "S 52%, Ga 37%"}, {"frequency_cm-1": 92, "symmetry": "A2", "area_percent_of_strongest": "<1", "kinetic_energy_and_motion": "Ga 44%, S 33%, Li 22%"}, {"frequency_cm-1": 96, "symmetry": "B1", "area_percent_of_strongest": 5, "kinetic_energy_and_motion": "Ga 33%, S 32%, Ge 21%"}, {"frequency_cm-1": 98, "symmetry": "A1", "area_percent_of_strongest": 14, "kinetic_energy_and_motion": "S 41%, Ga 25%, Ge 17%"}, {"frequency_cm-1": 101, "symmetry": "B1", "area_percent_of_strongest": 4, "kinetic_energy_and_motion": "S 65%, Li 17%, Ga 16%"}, {"frequency_cm-1": 107, "symmetry": "A1", "area_percent_of_strongest": 6, "kinetic_energy_and_motion": "S 56%, Ga 28%"}, {"frequency_cm-1": 110, "symmetry": "B2", "area_percent_of_strongest": 3, "kinetic_energy_and_motion": "S 52%, Ga 31%"}, {"frequency_cm-1": 110, "symmetry": "A2", "area_percent_of_strongest": 1, "kinetic_energy_and_motion": "S 55%, Ga 34%"}, {"frequency_cm-1": 118, "symmetry": "A2", "area_percent_of_strongest": "<1", "kinetic_energy_and_motion": "S 48%, Ga 43%"}, {"frequency_cm-1": 127, "symmetry": "B1", "area_percent_of_strongest": 9, "kinetic_energy_and_motion": "S 72%, Ga 22%"}, {"frequency_cm-1": 130, "symmetry": "A2", "area_percent_of_strongest": 2, "kinetic_energy_and_motion": "S 45%, Ga 23%, Li 22%"}, {"frequency_cm-1": 130, "symmetry": "B1", "area_percent_of_strongest": "<1", "kinetic_energy_and_motion": "S 49%, Ga 41%"}, {"frequency_cm-1": 133, "symmetry": "A1", "area_percent_of_strongest": 1, "kinetic_energy_and_motion": "S 50%, Ga 47%"}, {"frequency_cm-1": 136, "symmetry": "B2", "area_percent_of_strongest": 7, "kinetic_energy_and_motion": "S 62%, Li 18%"}, {"frequency_cm-1": 143, "symmetry": "B1", "area_percent_of_strongest": "<1", "kinetic_energy_and_motion": "Ge 48%, S 27%, Li 22%"}, {"frequency_cm-1": 154, "symmetry": "A1", "area_percent_of_strongest": 4, "kinetic_energy_and_motion": "Li 57%, S 19%, Ge 17%"}, {"frequency_cm-1": 156, "symmetry": "B2", "area_percent_of_strongest": 1, "kinetic_energy_and_motion": "Li 41%, S 28%, Ga 23%"}, {"frequency_cm-1": 161, "symmetry": "B2", "area_percent_of_strongest": "<1", "kinetic_energy_and_motion": "S 72%"}, {"frequency_cm-1": 163, "symmetry": "B1", "area_percent_of_strongest": 3, "kinetic_energy_and_motion": "Li 37%, S 37%, Ge 23%"}, {"frequency_cm-1": 164, "symmetry": "A2", "area_percent_of_strongest": "<1", "kinetic_energy_and_motion": "S 65%, Li 19%"}, {"frequency_cm-1": 170, "symmetry": "B2", "area_percent_of_strongest": "<1", "kinetic_energy_and_motion": "Li 33%, S 32%, Ga 25%"}, {"frequency_cm-1": 172, "symmetry": "A1", "area_percent_of_strongest": 4, "kinetic_energy_and_motion": "S 59%, Li 28%"}, {"frequency_cm-1": 176, "symmetry": "A2", "area_percent_of_strongest": 1, "kinetic_energy_and_motion": "Li 51%, S 24%, Ga 17%"}, {"frequency_cm-1": 180, "symmetry": "A1", "area_percent_of_strongest": 8, "kinetic_energy_and_motion": "S 65%, Li 22%"}, {"frequency_cm-1": 182, "symmetry": "B1", "area_percent_of_strongest": 3, "kinetic_energy_and_motion": "Li 47%, S 46%"}, {"frequency_cm-1": 193, "symmetry": "B2", "area_percent_of_strongest": "<1", "kinetic_energy_and_motion": "Li 47%, S 27%, Ga 19%"}, {"frequency_cm-1": 196, "symmetry": "A2", "area_percent_of_strongest": "<1", "kinetic_energy_and_motion": "S 39%, Li 36%, Ga 23%"}, {"frequency_cm-1": 218, "symmetry": "A1", "area_percent_of_strongest": 2, "kinetic_energy_and_motion": "Li 69%, S 30%"}, {"frequency_cm-1": 220, "symmetry": "A2", "area_percent_of_strongest": "<1", "kinetic_energy_and_motion": "Li 55%, S 38%"}, {"frequency_cm-1": 239, "symmetry": "B1", "area_percent_of_strongest": 3, "kinetic_energy_and_motion": "Li 54%, S 39%"}, {"frequency_cm-1": 242, "symmetry": "B2", "area_percent_of_strongest": 1, "kinetic_energy_and_motion": "Li 45%, S 25%, Ge 17%"}, {"frequency_cm-1": 280, "symmetry": "A1", "area_percent_of_strongest": 18, "kinetic_energy_and_motion": "Li 77%, S 22%"}, {"frequency_cm-1": 281, "symmetry": "B1", "area_percent_of_strongest": 3, "kinetic_energy_and_motion": "Li 57%, S 38%"}, {"frequency_cm-1": 281, "symmetry": "B2", "area_percent_of_strongest": 1, "kinetic_energy_and_motion": "Li 76%, S 18%"}, {"frequency_cm-1": 294, "symmetry": "B2", "area_percent_of_strongest": 2, "kinetic_energy_and_motion": "S 78%, Ga 19%; stretches Ga–S"}, {"frequency_cm-1": 298, "symmetry": "A2", "area_percent_of_strongest": "<1", "kinetic_energy_and_motion": "Li 54%, S 42%"}, {"frequency_cm-1": 304, "symmetry": "B1", "area_percent_of_strongest": "<1", "kinetic_energy_and_motion": "S 63%, Li 19%, Ga 17%; stretches Ga–S"}, {"frequency_cm-1": 311, "symmetry": "A1", "area_percent_of_strongest": 100, "kinetic_energy_and_motion": "S 86%"}, {"frequency_cm-1": 327, "symmetry": "A2", "area_percent_of_strongest": 1, "kinetic_energy_and_motion": "S 80%; stretches Ga–S"}, {"frequency_cm-1": 330, "symmetry": "B2", "area_percent_of_strongest": 3, "kinetic_energy_and_motion": "S 79%; stretches Ga–S"}, {"frequency_cm-1": 331, "symmetry": "A1", "area_percent_of_strongest": 21, "kinetic_energy_and_motion": "S 85%; stretches Ga–S"}, {"frequency_cm-1": 335, "symmetry": "A2", "area_percent_of_strongest": "<1", "kinetic_energy_and_motion": "S 71%; stretches Ga–S"}, {"frequency_cm-1": 340, "symmetry": "B1", "area_percent_of_strongest": "<1", "kinetic_energy_and_motion": "S 75%"}, {"frequency_cm-1": 352, "symmetry": "A2", "area_percent_of_strongest": 2, "kinetic_energy_and_motion": "S 66%, Ga 33%; stretches Ga–S"}, {"frequency_cm-1": 353, "symmetry": "A1", "area_percent_of_strongest": 1, "kinetic_energy_and_motion": "S 87%; stretches Ge–S"}, {"frequency_cm-1": 356, "symmetry": "B2", "area_percent_of_strongest": "<1", "kinetic_energy_and_motion": "S 59%, Ga 37%; stretches Ga–S"}, {"frequency_cm-1": 365, "symmetry": "A1", "area_percent_of_strongest": 9, "kinetic_energy_and_motion": "S 63%, Ga 34%; stretches Ga–S"}, {"frequency_cm-1": 366, "symmetry": "B1", "area_percent_of_strongest": 4, "kinetic_energy_and_motion": "S 71%, Ga 26%; stretches Ga–S"}, {"frequency_cm-1": 367, "symmetry": "A2", "area_percent_of_strongest": "<1", "kinetic_energy_and_motion": "S 81%, Ga 16%; stretches Ga–S and Ge–S"}, {"frequency_cm-1": 370, "symmetry": "B2", "area_percent_of_strongest": 1, "kinetic_energy_and_motion": "S 72%, Ge 25%; stretches Ge–S"}, {"frequency_cm-1": 374, "symmetry": "B1", "area_percent_of_strongest": 3, "kinetic_energy_and_motion": "S 59%, Ga 24%, Ge 15%; stretches Ga–S and Ge–S"}, {"frequency_cm-1": 376, "symmetry": "A1", "area_percent_of_strongest": 12, "kinetic_energy_and_motion": "S 68%, Ga 27%; stretches Ga–S"}, {"frequency_cm-1": 382, "symmetry": "B1", "area_percent_of_strongest": "<1", "kinetic_energy_and_motion": "S 70%, Ga 16%; stretches Ga–S and Ge–S"}, {"frequency_cm-1": 386, "symmetry": "A1", "area_percent_of_strongest": 41, "kinetic_energy_and_motion": "S 78%, Ge 18%; stretches Ge–S"}, {"frequency_cm-1": 393, "symmetry": "A2", "area_percent_of_strongest": "<1", "kinetic_energy_and_motion": "S 77%, Ge 20%; stretches Ge–S"}, {"frequency_cm-1": 403, "symmetry": "B2", "area_percent_of_strongest": 5, "kinetic_energy_and_motion": "S 79%, Ge 15%; stretches Ge–S and Ga–S"}, {"frequency_cm-1": 408, "symmetry": "A2", "area_percent_of_strongest": "<1", "kinetic_energy_and_motion": "S 78%; stretches Ga–S"}, {"frequency_cm-1": 411, "symmetry": "B2", "area_percent_of_strongest": 2, "kinetic_energy_and_motion": "S 73%, Ge 17%; stretches Ga–S and Ge–S"}, {"frequency_cm-1": 417, "symmetry": "B1", "area_percent_of_strongest": 2, "kinetic_energy_and_motion": "S 64%, Ge 31%; stretches Ge–S"}], "optical_modes_by_where_symmetry_allows_them": {"Raman": "16A2", "Raman and infrared": "15A1 + 16B1 + 16B2"}, "mean_electronic_permittivity": 4.65}, "structure": {"cell": {"a": 12.245, "b": 22.861, "c": 6.861}, "sites": [["Li", "16b", 0.0824, 0.2035, 0], ["Ga", "16b", 0.1108, 0.1161, 0.5563], ["Ge", "8a", 0, 0, 0.2645], ["S", "16b", 0.0574, 0.427, 0.5796], ["S", "16b", 0.067, 0.3685, 0.1062], ["S", "16b", 0.1022, 0.2735, 0.692]], "relaxed_in": "r²SCAN", "starting_structure": "a calculated one from the Materials Project"}, "ground_state": {"method": "r²SCAN", "program": "dft", "energy_above_hull_meV_per_atom": 33, "magnetic_order": "none"}, "notes_on_the_results": {"notes": ["In the vibration at 311 cm⁻¹, with the largest move of an atom taken as 0.1 Å, the first-order changes of length include +0.03 to +0.05 Å for Ge–S (2.21 to 2.25 Å long, and changing most at 2.25), +0.01 to +0.10 Å for Ga–S (2.23 to 2.31 Å long, and changing most at 2.30) and −0.08 to 0.00 Å for Li–S (2.50 to 2.70 Å long, and changing most at 2.50).", "For the three strongest lines, the sites with at least 15% of the kinetic energy are: S3 (61%) and S1 (17%) in the A1 line at 311 cm⁻¹; S1 (68%) and Ge (18%) in the A1 line at 386 cm⁻¹; S1 (58%) and S3 (15%) in the A1 line at 331 cm⁻¹. An element's sites are numbered in the structure's order.", "Polar modes are given at their transverse frequencies, with only the Raman area that is scattered within about 15 cm⁻¹ of those. Their longitudinal and oblique waves scatter at other frequencies, up to 426 cm⁻¹, and are left out of the lines, the total and the shares."]}, "run_times": {"this_property": ["r²SCAN DFPT Γ-point phonons, permittivity and Born charges with their ground state (22 atoms, 20 k-points, further k-points of its own for the field's response): 4.1 min on 4 vCPUs (Intel Xeon 6975P-C).", "r²SCAN DFPT Raman tensors and χ⁽²⁾ with their ground state (22 atoms, 9 k-points, 4×4×4 k-mesh for the density and further k-points of its own for the field's response): 4.2 min on 16 vCPUs (AMD EPYC).", "Together these used 84 vCPU-minutes."]}}